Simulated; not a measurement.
{"formula": "Rb3AgGe4", "space_group": "Pmmn", "property": "band gap", "method": {"name": "HSE06, without phonons or spin–orbit coupling, but for the values that name the coupling", "program": "dft", "known_error": "In our tests on 80 compounds of Cu or Ag, HSE06 missed the measured gap by 0.35 eV on average, and was usually too narrow."}, "notes": ["HSE06's band edges were sought on its k-mesh, at points where the ground state's bands lie at or near their edges, and where its own levels pointed to a narrower gap. So a place that symmetry doesn't fix is usually taken from those bands, and is only rough.", "Coordinates of k are in the reciprocal axes of the conventional cell."], "structure": {"origin_choice": 2, "cell": {"a": 6.931, "b": 12.423, "c": 6.231}, "sites": [["Rb", "2a", 0.25, 0.25, 0.0726], ["Rb", "4e", 0.25, 0.0153, 0.6658], ["Ag", "2b", 0.25, 0.75, 0.8081], ["Ge", "4e", 0.25, 0.6402, 0.1732], ["Ge", "4f", 0.555, 0.25, 0.5611]], "relaxed_in": "r²SCAN", "starting_structure": "a calculated one from the Alexandria database"}, "values": {"band_gap_eV": 1.37, "gap_type": "indirect", "valence_top_at": "zone-boundary point k = (0.5, 0.5, 0.5)", "conduction_bottom_at": "zone-boundary point k = (0.5, 0.5, 0)", "least_direct_gap_eV": 1.84, "least_direct_gap_at": "near k = (0.39, 0.45, 0)", "band_gap_with_spin_orbit_eV": 1.38}, "ground_state": {"method": "r²SCAN", "program": "dft", "energy_above_hull_meV_per_atom": 0, "band_gap_eV": 1.14, "magnetic_order": "none"}, "notes_on_the_results": {"notes": ["The gap with spin–orbit coupling is HSE06's, plus the 0.01 eV that the coupling adds to the gap in r²SCAN on this structure."]}, "run_times": {"this_property": ["HSE06 single point with band energies (16 atoms, 32 k-points, bands at 3 k-points): 42 s on 32 vCPUs (Intel Xeon).", "r²SCAN+SOC single point with band energies (16 atoms, 18 k-points, with a search for the band edges over many further k-points): 32 s on 16 vCPUs (Intel Xeon).", "Together these used 31 vCPU-minutes.", "Of these, the runs added for a study of the band edges with spin–orbit coupling (methods run: r²SCAN+SOC) used 8.5 vCPU-minutes.", "A calculation may also rest on runs that weren't added for it."]}}